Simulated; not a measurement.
{"formula": "Sr2Rh3Zn", "space_group": "R-3m", "property": "Bader charges", "method": {"name": "r²SCAN, with Bader's analysis of the density", "program": "our DFT code", "known_error": "In our tests on over 100 crystals, our DFT code's and VASP's mean charges of an element differed by 0.01 e in the median, and by about 0.3 e at most, in perchlorates, where our DFT code's match a calculation with all the electrons."}, "notes": ["A Bader charge is not an oxidation state: in a salt it's usually smaller, and in an alloy it also counts how the atoms share the space.", "Our own script averages the atoms' charges, and gives any maximum of the density on a bond between two like atoms of a non-metal or metalloid to those atoms.", "Electrons between the atoms, as in an electride, count as an atom's unless the density has a maximum there."], "structure": {"cell": {"a": 5.583, "c": 12.713}, "sites": [["Sr", "6c", 0, 0, 0.3749], ["Rh", "9d", 0.5, 0, 0.5], ["Zn", "3a", 0, 0, 0]], "relaxed_in": "r²SCAN", "starting_structure": "a calculated one from the Alexandria database"}, "values": {"mean_charges_e": {"Sr": 1.26, "Rh": -0.85, "Zn": 0.03}, "mean_basin_volumes_Å3": {"Sr": 16.9, "Rh": 21.7, "Zn": 15.3}}, "ground_state": {"method": "r²SCAN", "program": "our DFT code", "energy_above_hull_meV_per_atom": 0, "magnetic_order": "none"}, "run_times": {"this_property": ["Our DFT code, r²SCAN single point with Bader charges (6 atoms, 784 k-points): 20 s on 4 vCPUs (AMD EPYC)."]}}